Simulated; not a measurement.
{"formula": "AuTiS2", "space_group": "P6_3/mmc", "property": "electric field gradients and quadrupole couplings", "method": {"name": "r²SCAN", "program": "dft", "known_error": "These runs use the DFT code's usual PAW data, as the ground state did."}, "notes": ["The gradients are for atoms at rest. Vzz is the tensor's principal value of largest size. A coupling is the size of eQVzz/h, for the isotope's tabulated quadrupole moment Q (Stone, IAEA, INDC(NDS)-0833, 2021).", "Spin–orbit coupling is left out, which can move the gradients at and beside Au. In our tests it moved some heavy elements' by next to nothing, and Bi's in Bi₂Se₃ by over half.", "The gradients are those of the magnetic state, whose order, uneven filling of the orbitals or slight distortion can give a site a gradient or an asymmetry that the structure's symmetry forbids. Where it makes a site's atoms differ, the largest is given. An NQR line leaves out the hyperfine field of that order, which would split it.", "The remaining notes are on the crystal's structure and ground state.", "r²SCAN can choose the wrong magnetic order, or give one to a crystal that really has none."], "caution": "The crystal's structure or ground state is in some doubt; see the notes after the results.", "values": {"sites": {"Au": {"Vzz_1e21_V_per_m2": -43.1, "asymmetry": 0.0, "Vzz_axis": "along c (towards a neighbouring S)", "isotope": "197Au", "quadrupole_coupling_size_MHz": 571, "highest_NQR_line_MHz": 285}, "Ti": {"Vzz_1e21_V_per_m2": -3.99, "asymmetry": 0.0, "isotope": "49Ti", "quadrupole_coupling_size_MHz": 23.8, "highest_NQR_line_MHz": 5.11}, "S": {"Vzz_1e21_V_per_m2": 6.01, "asymmetry": 0.0, "isotope": "33S", "quadrupole_coupling_size_MHz": 10.1, "highest_NQR_line_MHz": 5.04}}}, "structure": {"cell": {"a": 3.422, "c": 15.038}, "sites": [["Au", "2a", 0, 0, 0], ["Ti", "2c", "1/3", "2/3", 0.25], ["S", "4e", 0, 0, 0.1534]], "relaxed_in": "r²SCAN", "starting_structure": "a calculated one from the Alexandria database"}, "ground_state": {"method": "r²SCAN", "program": "dft", "energy_above_hull_meV_per_atom": 49, "magnetic_order": "antiferromagnetic"}, "notes_on_the_results": {"notes": ["By Löwdin's projections in the DFT code, Au's d orbitals hold 9.68 electrons, and dxy + dx²−y² − (dxz + dyz)/2 − dz² is +0.25, with z along the axis of Vzz. These counts move charge from anions to cations, so they compare only between sites with like neighbours, and to about 0.03 electron. A positive imbalance makes Vzz more positive, but uneven p orbitals, which aren't counted, often outweigh it.", "The gradient at Au is less sure than the known error says. Those of linear gold(I) were 11 to 38% too small, and those of square-planar gold(III) up to 1.9 mm/s off, most of all where the measured one is near zero.", "The remaining notes are on the crystal's structure and ground state.", "Calculated moments can open a gap as narrow as this crystal's in one that is really a metal, as r²SCAN's do in TaSe₂, though a real gap may also be wider."]}, "run_times": {"this_property": ["r²SCAN single point with electric field gradients (8 atoms, 363 k-points, spin-polarised): 1.9 min on 4 vCPUs (Intel Xeon).", "r²SCAN single point (8 atoms, 363 k-points, spin-polarised): 73 s on 4 vCPUs (Intel Xeon).", "Together these used 12 vCPU-minutes."]}}